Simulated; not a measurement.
{"formula": "EuS", "space_group": "Fm-3m", "property": "surface energy and work function", "of": {"face": "(1 1 1)", "termination": "half a plane of Eu, with S at 1.68 Å beneath it as cut"}, "method": {"name": "r²SCAN+rVV10 on a slab", "program": "dft", "known_error": "In our r²SCAN tests on four faces of Fe and Ni, work functions were 0.25 to 1.0 eV too low, and Fe's mean surface energy matched measurement; other magnets' are untested."}, "notes": ["The slab was started in the crystal's magnetic order, and no other was tried at the face.", "The surface stress is rough: in our test on one face of a metal, it went from 0.8 to 1.9 N/m with the mesh and the thickness.", "The moments are sizes, for each element's outermost atoms, however deep those lie. Each is within a sphere whose radius is about 0.4 of its atom's shortest bond, so a change in that bond at the face changes the value by that alone.", "The cut leaves half of one plane on each side, and a face that ends in a whole plane can have very different values.", "The cut breaks 20.4 Eu–S (2.92 Å) bonds per nm², for the two new faces together.", "The slab is bare and stoichiometric. A learned potential (PET-OMat) chose its cut and starting positions, from which r²SCAN+rVV10 relaxed it. A reconstruction may have been missed, and no other thickness was tried.", "The remaining notes are on the crystal's structure and ground state.", "r²SCAN can make the volume of a compound of divalent Eu 5% too small."], "caution": "The crystal's structure or ground state is in some doubt; see the notes after the results.", "structure": {"cell": {"a": 5.835}, "sites": [["Eu", "4a", 0, 0, 0], ["S", "4b", 0.5, 0.5, 0.5]], "relaxed_in": "r²SCAN+rVV10", "starting_structure": "a measured one from the Crystallography Open Database", "slab": {"atoms": 20, "thickness_A": 16.8, "surface_cell": {"a": 4.13, "b": 7.15, "gamma": 90.0}}}, "values": {"surface_energy_J_per_m2": 1.4, "work_function_eV": 2.69, "tensile_surface_stress_averaged_over_directions_N_per_m": -0.3, "outer_atoms_move_out_from_slab_middle_A": {"Eu": -0.2}, "moment_within_spheres_of_topmost_atoms_μB": {"Eu": 6.81}, "their_moment_within_spheres_in_the_crystal_μB": {"Eu": 6.77}}, "measured": ["Measured on EuS (cubic, Fm-3m): work function 3.3 eV."], "ground_state": {"method": "r²SCAN+rVV10", "program": "dft", "energy_above_hull_meV_per_atom": 0, "magnetic_order": "ferromagnetic"}, "notes_on_the_results": {"notes": ["The remaining notes are on the crystal's structure and ground state.", "Its volume ends 7% smaller than in the measured structure from which it began, which is beyond the usual error.", "r²SCAN puts europium's filled 4f states too high, which often closes a gap, and then makes its magnetic order unreliable. In that functional the crystal's electrons nearly fill whole bands, so the real one may well be a semiconductor.", "r²SCAN+rVV10 can choose the wrong magnetic order in a metal."]}, "run_times": {"this_property": ["The learned potential PET-OMat, first guess at the structure, which DFT may not use (2 atoms): 7 s on 4 vCPUs (Intel Xeon).", "The learned potential PET-OMat, screening and relaxations of candidate slabs, 3 runs (at most 96 atoms): from 15 s (1 face) to 36 s (7 faces) on 16 vCPUs, summing to 67 s.", "r²SCAN+rVV10 relaxation in a fixed cell, 4 runs (spin-polarised, cell with vacuum): from 15 s (10 atoms, 81 k-points, 3 steps) to 66 s (28 atoms, 35 k-points, 4 steps) on 16 vCPUs, summing to 2.5 min.", "r²SCAN+rVV10 single point, 6 runs (spin-polarised): from 15 s (10 atoms, 196 k-points, cell with vacuum) to 1.8 min (28 atoms, 70 k-points, cell with vacuum) on 16 vCPUs (AMD EPYC), summing to 4.8 min.", "r²SCAN+rVV10 single point, 2 runs (2 atoms, spin-polarised): 43 s (4,508 k-points) and 1.9 min (4,480 k-points) on 4 vCPUs (Intel Xeon).", "Together these used 2.4 vCPU-hours.", "These runs were for 4 cuts of its faces together."]}}